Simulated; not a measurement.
{"formula": "TiN", "space_group": "Fm-3m", "property": "the elastic constants, and the bulk, shear and Young's moduli", "method": {"name": "small strains, starting from the crystal as relaxed in vdW-DF-cx", "program": "VASP 6.6.1", "run_in": "vdW-DF-cx", "as_run": ["VASP strained the relaxed crystal, in vdW-DF-cx."], "in_general": "The cell is strained slightly along each independent direction, its atoms are relaxed, and the elastic constants are read from the stresses, in the ground state's own method and magnetic order. The moduli are Hill's means for a dense polycrystal at 0 K. They say how a perfect crystal gives at first, and nothing of when it yields or breaks. Our DFT code, VASP or ABINIT gives the forces and stresses, and our own scripts fit the constants to them. Outside our DFT code they also relax the atoms, and they correct VASP's stress for its cutoff."}, "notes": ["VASP strained the relaxed crystal, in vdW-DF-cx."], "structure": {"cell": {"a": 4.213}, "sites": [["Ti", "4a", 0, 0, 0], ["N", "4b", 0.5, 0.5, 0.5]], "relaxed_in": "vdW-DF-cx", "starting_structure": "a measured one from the Crystallography Open Database"}, "values": {"bulk_modulus_in_GPa": 299, "shear_modulus_in_GPa": 201, "Young's_modulus_in_GPa": 492}, "notes_on_the_results": {"notes": ["Elastic constants in GPa (atoms relaxed under strains of about 2%): C₁₁ = 646, C₁₂ = 125, C₄₄ = 169.", "A polycrystal, by Hill's mean: bulk modulus 299 GPa, shear modulus 201 GPa, Young's modulus 492 GPa, Poisson's ratio 0.23."]}, "run_times": {"this_calculation": ["The learned potential PET-OMat, finite-difference Hessian to precondition DFT's relaxation, 2 runs (2 atoms): 1 s each on 4 vCPUs (AMD EPYC).", "VASP, vdW-DF-cx relaxation in a fixed cell for the elastic constants, 2 runs (2 atoms, 27×27×27 k-mesh, 1 step): 98 s to 1.7 min each on 16 vCPUs.", "Together these used 54 vCPU-minutes."]}}